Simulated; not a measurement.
{"formula": "Zr2ON2", "space_group": "P1", "property": "point defect", "of": {"defect": "Nb on Zr's site", "site": ["Zr", "1a", 0.0012, 0.4944, 0.5106]}, "method": {"name": "HSE06 supercell at one k-point, with the atoms held where r²SCAN left them after a search in PBEsol, and corrected for its size", "program": "VASP 6.6.1, with our DFT code for the band gap and the permittivities, and pydefect 0.10.1 for the correction"}, "notes": ["Charges from +1 to −1 were calculated, in a supercell of 80 atoms whose images lie 10.1 Å apart. There, at one mean-value k-point, away from Γ, VASP relaxed 13 defect structures with PBEsol, and then, with r²SCAN, the best at each charge that the defect held. A relaxation stops, often at its first step in the second functional, once it is predicted to gain under 4 meV more in the first or 8 meV in the second, and that gain is counted. One that runs out of steps may have up to 50 meV left. The size correction (after Kumagai and Oba) uses a static permittivity of 26 to 30 by axis. Of three sites it is on the one that is lowest at a charge of +1, by 0.09 and 0.40 eV in PBEsol. Its other charges were started only there, and on another site its levels may differ. Of the 16 sites that Zr has, only three were calculated.", "VASP then ran HSE06 on four of the defect's structures and on the perfect cell, with the atoms held. Those are the states that were stable in r²SCAN or might become so, with any other spin that lay lowest in PBEsol but that neither of the two could hold, and the hybrid hasn't tested any other charge. The valence-band top is the perfect cell's highest level, moved by r²SCAN's step from its k-point to the true top, and the gap of 2.6 eV is HSE06's by our DFT code.", "Where Nb has a partly filled d or f shell, its levels are less sure, since its structures and spins come from semilocal functionals, and a hybrid too can misplace such a shell.", "Only the nearest neighbours are listed, so longer bonds may be left out.", "The remaining notes are on the crystal's structure and ground state.", "The gap in r²SCAN is typically 20 to 30% too narrow, by our tests."], "caution": "Some of these results are doubtful; see the notes after them.", "values": {"host_band_gap_eV": 2.65, "stable_charges": [1, 0], "further_charges_may_be_stable": true, "transition_levels": [{"charges": "+1/0", "above_valence_band_eV": 2.59, "below_conduction_band_eV": 0.06}]}, "structure": {"cell": {"a": 8.784, "b": 8.788, "c": 8.79, "alpha": 109.63, "beta": 109.41, "gamma": 109.35}, "sites": [["Zr", "1a", 0, 0, 0], ["Zr", "1a", 0.0012, 0.4944, 0.5106], ["Zr", "1a", 0.0302, 0.2719, 0.8198], ["Zr", "1a", 0.21, 0.2385, 0.5383], ["Zr", "1a", 0.2387, 0.0142, 0.7858], ["Zr", "1a", 0.2442, 0.5279, 0.2992], ["Zr", "1a", 0.2882, 0.8159, 0.0389], ["Zr", "1a", 0.4627, 0.7696, 0.749], ["Zr", "1a", 0.4892, 0.0564, 0.5672], ["Zr", "1a", 0.5119, 0.5708, 0.0764], ["Zr", "1a", 0.529, 0.2729, 0.3287], ["Zr", "1a", 0.7157, 0.7443, 0.5426], ["Zr", "1a", 0.7391, 0.5291, 0.7797], ["Zr", "1a", 0.7413, 0.0186, 0.2923], ["Zr", "1a", 0.7876, 0.3154, 0.0439], ["Zr", "1a", 0.9616, 0.7697, 0.2564], ["O", "1a", 0.0242, 0.7512, 0.0315], ["O", "1a", 0.2342, 0.5567, 0.0456], ["O", "1a", 0.2908, 0.3005, 0.824], ["O", "1a", 0.4725, 0.4809, 0.2714], ["O", "1a", 0.5227, 0.0641, 0.8366], ["O", "1a", 0.7342, 0.2477, 0.2363], ["O", "1a", 0.7813, 0.2852, 0.7797], ["O", "1a", 0.9894, 0.0372, 0.2551], ["N", "1a", 0.0071, 0.2542, 0.0601], ["N", "1a", 0.0186, 0.5684, 0.2999], ["N", "1a", 0.2052, 0.7559, 0.7557], ["N", "1a", 0.2159, 0.9833, 0.5178], ["N", "1a", 0.2618, 0.49, 0.5256], ["N", "1a", 0.2816, 0.0721, 0.0606], ["N", "1a", 0.4769, 0.3012, 0.5524], ["N", "1a", 0.4851, 0.7976, 0.5154], ["N", "1a", 0.5129, 0.0191, 0.324], ["N", "1a", 0.5205, 0.7866, 0.0185], ["N", "1a", 0.7003, 0.5104, 0.012], ["N", "1a", 0.72, 0.7672, 0.8053], ["N", "1a", 0.7611, 0.7989, 0.3323], ["N", "1a", 0.7878, 0.5335, 0.556], ["N", "1a", 0.974, 0.2637, 0.5613], ["N", "1a", 0.9777, 0.9957, 0.742]], "relaxed_in": "r²SCAN", "starting_structure": "a calculated one from the Materials Project"}, "ground_state": {"method": "r²SCAN", "program": "our DFT code", "energy_above_hull_meV_per_atom": 0, "magnetic_order": "none"}, "notes_on_the_results": {"notes": ["As the Fermi level rises through the gap, the defect's charge goes from +1 to 0. (+1/0) lies 2.59 eV above the valence-band top and 0.06 eV below the conduction-band bottom. No negative state was found to be stable in the gap (but no starting structure put a second electron into the first one's distortion).", "Counting from the valence-band top, the study from r²SCAN's energies, in the same gap, has (+1/0) at 2.56 eV. That study's energy at a charge of 0 isn't plain r²SCAN's, whose self-interaction tends to spread a carrier. The trapped electron's energy is taken from its orbital, as calculated in the same structure without that carrier. Not all of that study's levels are settled.", "At a charge of +1, it has 5 N at 2.00 to 2.24 Å and 1 O at 2.38 Å, where Zr had 5 N at 2.12 to 2.26 Å and 1 O at 2.32 Å. At a charge of 0, with one unpaired electron and 67% of the atoms' spin on one Nb, it has 5 N at 2.06 to 2.26 Å and 1 O at 2.39 Å, where Zr had 5 N at 2.12 to 2.26 Å and 1 O at 2.32 Å.", "HSE06 often makes so wide a gap too narrow, by a few tenths of an eV or, in the widest, by over 2 eV, so levels may lie further from one edge or both than is given, and one just inside the true gap may be missed.", "Another form of this crystal is 2 meV per atom lower, so this one may be unstable to a distortion that this supercell can't hold."], "on_the_method": {"known_error": "Twenty donors' levels were 0.13 eV from measured ones on average, but the eight deeper than 0.1 eV were 0.3 off and the worst 1.2."}}, "run_times": {"this_property": ["Our DFT code, r²SCAN single point (40 atoms, 3×3×3 k-mesh): 23 s on 16 vCPUs (Intel Xeon).", "Our DFT code, HSE06 single point with band energies (40 atoms, 3×3×3 k-mesh, bands at 2 k-points): 7.7 min on 32 vCPUs (Intel Xeon).", "Our DFT code, r²SCAN single point with band energies (40 atoms, 48 k-points, bands at 4 k-points): 19 s on 16 vCPUs (Intel Xeon).", "Our DFT code, r²SCAN DFPT Γ-point phonons, permittivity and Born charges with their ground state (40 atoms, 3×3×3 k-mesh, further k-points of its own for the field's response): 8.4 min on 16 vCPUs (Intel Xeon).", "pydefect, finite-size charge corrections, 19 runs: 2 to 3 s each on 4 vCPUs, summing to 44 s.", "Its runs, timed or not, include those on the perfect crystal, and the semilocal search for the defect's structures."]}}